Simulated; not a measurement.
{"formula": "Cs2YbCl4", "space_group": "I4/mmm", "property": "refractive index and optical absorption", "method": {"name": "r²SCAN+rVV10 by independent particles, moved to HSE06's gap, without excitons, local fields, phonons or spin–orbit coupling", "program": "dft", "known_error": "We have no test on compounds of ytterbium, and in our tests on 54 other crystals with direct gaps over 1.2 eV, it missed the refractive index measured below the gap by 3% on average."}, "notes": ["The onsets share the error of HSE06's gap. In our tests on two compounds of divalent ytterbium, HSE06's gap without spin–orbit coupling was 0.3 and 0.85 eV narrower than the measured one.", "HSE06 puts ytterbium's filled 4f levels too high, so a gap that starts from them is too narrow, and far too narrow with the coupling.", "The remaining notes are on the crystal's structure and ground state.", "r²SCAN binds trivalent Yb too weakly, by about 0.6 eV for each Yb atom beyond its usual error, and divalent YbCl₂ by 0.4, in our tests against measurement.", "r²SCAN puts ytterbium's filled 4f states too high, so the real gap may be much wider than r²SCAN's.", "The ground state's two gaps alone don't show whether spin–orbit coupling has inverted the bands.", "With spin–orbit coupling a gap in r²SCAN+rVV10 is usually too narrow, unless the bands are inverted, so it needn't be nearer the real one than the gap without."], "caution": "Some of these results are doubtful; see the notes after them.", "structure": {"cell": {"a": 5.325, "c": 17.134}, "sites": [["Cs", "4e", 0, 0, 0.3571], ["Yb", "2a", 0, 0, 0], ["Cl", "4c", 0, 0.5, 0], ["Cl", "4e", 0, 0, 0.1585]], "relaxed_in": "r²SCAN+rVV10", "starting_structure": "a calculated one from the Materials Project"}, "values": {"refractive_index_at_long_wavelengths": 1.64, "electronic_permittivity": 2.71, "refractive_index_at_589_nm": 1.68, "refractive_index_at_589_nm_by_polarisation": {"across c": 1.69, "along c": 1.66}, "birefringence_at_long_wavelengths": 0.017, "birefringence_at_589_nm": 0.026, "abbe_number": 21, "onset_of_direct_absorption_at_1_per_μm_eV": 3.29, "onset_above_band_gap_eV": 0.46, "onset_of_direct_absorption_at_10_per_μm_eV": 4.03, "direct_absorption_at_589_nm_per_μm": 0, "efficiency_of_an_ideal_solar_cell_0.5_μm_thick_by_direct_absorption_percent": 2.9}, "ground_state": {"method": "r²SCAN+rVV10", "program": "dft", "energy_above_hull_meV_per_atom": 6, "magnetic_order": "none"}, "notes_on_the_results": {"notes": ["The shift to HSE06's gap, of 2.13 eV, is probably set by d or f levels. It would then be false for the other transitions, and this spectrum far from the real one.", "Every transition is moved up by 2.13 eV, which makes the least direct gap 2.83 eV, as in HSE06. That is also its band gap.", "The transition across r²SCAN+rVV10's least direct gap, at Γ, is weak: its Kane energy 2|p|²/m is 0.02 eV, as a mean over polarisations (0.02 across c and 0.03 along c). That is summed over the 3 transitions within about 0.03 eV of the lowest. No transition at that point up to 3.0 eV higher has a mean Kane energy of 1 eV.", "Direct absorption that is under 1 per μm, but can still matter in a thick piece, begins at the least direct gap of 2.83 eV.", "Some polarisation reaches 1 per μm at 3.28 eV, and at 3.69 eV all of them do, a spread of 0.41 eV. By axis, it is first reached at 3.28 eV across c and 3.69 eV along c.", "Up to 10 eV, the mean ε₂, smoothed, has peaks of 1.3 at 4.2 eV, 0.38 at 6.3 eV and 3.0 at 9.4 eV.", "Sunlight (AM1.5G) offers 2.9 mA/cm² above the band gap of 2.83 eV, of which a film 500 nm thick on a mirror, with no reflection at its front, absorbs 1.2. With only the radiative loss of a perfect absorber with that gap, a film's efficiency would be 2.9%. That is as uncertain as the absorption near the edge.", "The shift exceeds the gap that it corrects, so the strength of the absorption near the edge is uncertain. r²SCAN+rVV10 misplaces the f levels of Yb, so the transitions from or to them are unreliable.", "Spin–orbit coupling, which is left out, narrows the least direct gap by 0.63 eV, and may move the onsets by as much. The Abbe number would be lower, with the edge so near to blue light. A solar cell's efficiency could be far from this one."]}, "run_times": {"this_property": ["HSE06 single point with band energies (7 atoms, 75 k-points, bands at 4 k-points): 70 s on 16 vCPUs (AMD EPYC).", "r²SCAN+rVV10 single point with independent-particle optics, 2 runs (7 atoms, 147 k-points): 19 s (1 k-point for the optics, 18 empty bands) and 85 s (47 empty bands) on 4 vCPUs (AMD EPYC).", "Together these used 26 vCPU-minutes."]}}